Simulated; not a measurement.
{"formula": "Sc5Rh3", "space_group": "P6_3/mcm", "property": "orbital make-up of the electronic states", "method": {"name": "r²SCAN, with Löwdin's projections of the states", "program": "our DFT code", "known_error": "In our tests on 61 crystals, our DFT code and VASP agreed within 0.05 eV on a centre and 1 point on a share nine times in ten, but another choice of orbitals often changes a share by 10 to 60% of itself, and typically moves a centre by 0.1 eV, or by 0.3 for an early metal's d and 0.7 for a metal's p."}, "notes": ["Our DFT code projects the states on free atoms' orbitals, made orthogonal by Löwdin's method, and our own script averages over energy, so counts and shares are approximate.", "A shell's centre is the mean energy of the middle 80% of its filled states, over all its element's atoms, and its marks are the means around their 10% and 90% points. Its count includes its share of the bonds, so a formally empty shell has one too.", "Energies are from the Fermi level, and states are counted down to −12 eV, or −17 for Sc 3d. A shell may have gaps between its marks, so its centre is a mean and needn't be a level. Weight in a distant band can pull a mark far out, and the centre too.", "Densities of states are of both spins, and are converged to about 5%, except beside narrow peaks and in dips. Those at the Fermi level are averaged over about 0.1 eV, so beside a steep edge they take in its tail.", "The rest of the states lies in shells that aren't named, such as most elements' outer s, or in no orbital, as between the atoms. Most metals' empty p shells aren't projected on, so their neighbours' counts and shares take in part of that weight.", "The d shell of Sc is wide enough to take in part of the neighbours' states, so its weight in the filled states and at the Fermi level can be too high."], "values": {"filled_shells": {"Sc 3d": {"electrons_per_atom": 1.8, "centre_eV": -2.04, "lower_mark_eV": -3.7, "upper_mark_eV": -0.2}, "Rh 4d": {"electrons_per_atom": 8.5, "centre_eV": -2.8, "lower_mark_eV": -3.7, "upper_mark_eV": -1.7}}, "states_at_the_fermi_level_per_eV_per_atom": 0.95, "mean_states_per_eV_per_atom_in_ranges_from_the_fermi_level": {"−1.5 to 0 eV": 0.56, "−0.3 to 0 eV": 0.75, "0 to 0.3 eV": 0.78, "0 to 1.5 eV": 1.1}, "shares_at_the_fermi_level_percent": {"Sc 3d": 71, "Rh 4d": 11, "the rest": 18}, "states_at_the_fermi_level_per_eV_per_atom_of_its_element": {"Sc 3d": 1.07, "Rh 4d": 0.28}}, "structure": {"cell": {"a": 7.758, "c": 5.774}, "sites": [["Sc", "4d", "1/3", "2/3", 0], ["Sc", "6g", 0.242, 0, 0.25], ["Rh", "6g", 0.5934, 0, 0.25]], "relaxed_in": "r²SCAN", "starting_structure": "a calculated one from the Alexandria database"}, "ground_state": {"method": "r²SCAN", "program": "our DFT code", "energy_above_hull_meV_per_atom": 42, "magnetic_order": "none"}, "notes_on_the_results": {"notes": ["Within 1.5 eV of the Fermi level the density of states, per eV and atom and averaged over about 0.1 eV, is highest (1.46) at +1.15 eV. Within 1.5 eV of the Fermi level it is lowest (0.28) at −1.25 eV."]}, "run_times": {"this_property": ["Our DFT code, r²SCAN single point with density of states (16 atoms, 6×6×6 k-mesh, 1,200-point k-mesh for the density of states): 39 s on 16 vCPUs (Intel Xeon)."]}}